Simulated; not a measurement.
{"formula": "Ba2AgAu3Ga4", "space_group": "P-4m2", "property": "optical response and colour of a metal", "method": {"name": "r²SCAN", "program": "dft", "known_error": "In our tests on 21 metals, its reflectance near 633 nm missed the measured one by 4 percentage points in the median, but by 19 to 28 in copper, TiN and AuAl₂, and in an earlier test by 38 in VN."}, "notes": ["The spectrum is that of independent particles, without local fields or spin–orbit coupling. The free electrons' damping isn't calculated, but taken as 0.1 eV. The transitions between bands are smeared by 0.1 eV, and their lifetimes, which would smooth peaks and dips, are left out.", "A reflectance is a flat surface's at normal incidence, and the colour is that of its mirror reflection in daylight. They and ε are means over polarisations. The film is free-standing and has that mean ε, and the sunlight is AM1.5G. The sphere is far smaller than the wavelength, and a value for a range is a mean over photon energy.", "r²SCAN puts the filled d bands of Au too high, so any transitions from them begin too low, in a true metal by some tenths of an eV.", "The lowest plasmon is taken as the first energy at which ε₁ rises through zero with an ε₂ under 2, or under 5 if that zero is sharp. The strongest peak of energy loss can lie far higher. Over 8 eV ε₁ often grazes zero, so the plasmon can be many eV wide, and another zero could have counted. Its energy hasn't been tested against measurement."], "values": {"unscreened_plasma_energy_of_free_electrons_eV": 4.24, "least_unscreened_plasma_energy_over_polarisations_eV": 3.52, "polarisation_of_plasmon_and_onset": "across c", "lowest_plasmon_eV": 10.86, "interband_onset_eV": null, "reflectance_percent": {"450 nm": 64, "550 nm": 63, "633 nm": 68, "650 nm": 68}, "permittivity_at_633_nm": {"ε1": -12, "ε2": 19}, "interband_ε2": {"0.5 eV": 79, "0.75 eV": 40, "1 eV": 28, "1.25 eV": 27, "1.5 eV": 26, "2 eV": 17, "3 eV": 6.2, "5 eV": 6.2}, "plasmonic_quality_−ε1/ε2_at_633_nm": 0.67, "colour_CIELAB": {"L*": 84, "a*": 3, "b*": 1, "C*": 3}, "sunlight_absorbed_by_an_opaque_piece_percent": 35, "daylight_through_a_10_nm_film_percent": 28, "width_of_hyperbolic_range_eV": 0.0, "absorption_of_a_small_sphere_in_water_um2_per_um3": {"400 to 700 nm": 23, "700 to 1350 nm": 5.0}, "mean_interband_ε2_from_800_to_2500_nm": 36}, "structure": {"cell": {"a": 4.675, "c": 10.474}, "sites": [["Ba", "2g", 0, 0.5, 0.2528], ["Ag", "1a", 0, 0, 0], ["Au", "1b", 0.5, 0.5, 0], ["Au", "2g", 0, 0.5, 0.6242], ["Ga", "1c", 0.5, 0.5, 0.5], ["Ga", "1d", 0, 0, 0.5], ["Ga", "2g", 0, 0.5, 0.8784]], "relaxed_in": "r²SCAN", "starting_structure": "a calculated one from the Alexandria database"}, "ground_state": {"method": "r²SCAN", "program": "dft", "energy_above_hull_meV_per_atom": 19, "magnetic_order": "none"}, "notes_on_the_results": {"notes": ["The free electrons' plasma energy is 4.24 eV (4.6 across c and 3.5 along c). The plasmon is given for light polarised across c, where the crystal conducts best. That polarisation's ε₁ first rises through zero at 4.54 eV, but with an ε₂ of 4.7 that is too damped to count as a plasmon. With such a loss a zero counts only if its width is under a fifth of its energy, and this one's width is 3.77 eV. The lowest zero that is sharp, or has little loss, is the plasmon at 10.86 eV.", "Up to 8 eV, the mean ε₂ of the transitions between bands has a local peak of 6.2 at 5.1 eV. For light polarised across c, the ε₂ of the transitions between bands is already over 1 at 0.3 eV, the lowest energy that is looked at, so no onset is given. A clear window, in which it stays under 1 just above the plasmon, is looked for only where the plasmon lies under 5 eV.", "At 633 nm, depending on the polarisation, it reflects 67% across c and 70% along c, a contrast of 3 points.", "The absorption of a small sphere of it in water has no strong, clear peak between 0.5 and 5 eV, but rises to 62 μm² per μm³ by 5 eV. The sphere's plasmon needs ε₁ near −3.5 and a small ε₂.", "From 3.45 eV to 4.30 eV, ε₁ is negative for one polarisation and positive for another, and that is the widest of several such stretches. But to count as hyperbolic it has to be larger in size than ε₂ in both, and no such range is 0.05 eV wide. Within that stretch it comes nearest at 3.93 eV, where ε is −1.6 + 4.4i across c and 1.9 + 5.5i along c."]}, "run_times": {"this_property": ["r²SCAN single point with independent-particle optics (10 atoms, 294 k-points, 147-point k-mesh for the optics, 153 bands, k·p interpolation between the k-points): 1.9 min on 4 vCPUs (AMD EPYC)."]}}